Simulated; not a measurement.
{"formula": "ScIr4Sn6", "space_group": "I-42m", "property": "electric field gradients and quadrupole couplings", "method": {"name": "r²SCAN", "program": "dft", "known_error": "These runs use the DFT code's usual PAW data, as the ground state did."}, "notes": ["The gradients are for atoms at rest. Vzz is the tensor's principal value of largest size. A coupling is the size of eQVzz/h, for the isotope's tabulated quadrupole moment Q (Stone, IAEA, INDC(NDS)-0833, 2021). A site's number counts its element's sites in the structure's order.", "Spin–orbit coupling is left out, which can move the gradients at and beside Ir and Sn. In our tests it moved some heavy elements' by next to nothing, and Bi's in Bi₂Se₃ by over half.", "The gradients are those of the magnetic state, whose order, uneven filling of the orbitals or slight distortion can give a site a gradient or an asymmetry that the structure's symmetry forbids. Where it makes a site's atoms differ, the largest is given. An NQR line leaves out the hyperfine field of that order, which would split it."], "caution": "Some of these results are doubtful; see the notes after them.", "structure": {"cell": {"a": 6.935, "c": 9.652}, "sites": [["Sc", "2a", 0, 0, 0], ["Ir", "8i", 0.1905, 0.1905, 0.426], ["Sn", "4c", 0, 0.5, 0], ["Sn", "8i", 0.1567, 0.1567, 0.7078]], "relaxed_in": "r²SCAN", "starting_structure": "a calculated one from the Alexandria database"}, "values": {"sites": {"Sc": {"Vzz_1e21_V_per_m2": 3.21, "asymmetry": 0.0, "isotope": "45Sc", "quadrupole_coupling_size_MHz": 17.1, "highest_NQR_line_MHz": 3.66}, "Ir": {"Vzz_1e21_V_per_m2": -4.38, "asymmetry": 0.74, "Vzz_axis": "at 59° to its shortest bond (to Sn)", "isotope": "191Ir", "quadrupole_coupling_size_MHz": 86.5, "highest_NQR_line_MHz": 47.1}, "Sn1": {"Vzz_1e21_V_per_m2": 33.9, "asymmetry": 0.4}, "Sn2": {"Vzz_1e21_V_per_m2": -23.9, "asymmetry": 0.03}}}, "ground_state": {"method": "r²SCAN", "program": "dft", "energy_above_hull_meV_per_atom": 87, "magnetic_order": "antiferromagnetic", "kind_of_order_is_decided_in_this_method": false}, "notes_on_the_results": {"notes": ["By Löwdin's projections in the DFT code, Ir's d orbitals hold 8.24 electrons, and dxy + dx²−y² − (dxz + dyz)/2 − dz² is −0.13, with z along the axis of Vzz. These counts move charge from anions to cations, so they compare only between sites with like neighbours, and to about 0.03 electron. A positive imbalance makes Vzz more positive, but uneven p orbitals, which aren't counted, often outweigh it.", "The gradient at Ir is less sure than the known error says.", "At Sc, Sn1 and Sn2, a coarser mesh of k-points may change the gradient by up to a quarter, or by 0.04 × 10²¹ V/m² where it is small.", "The remaining notes are on the crystal's structure and ground state.", "The magnetic order is undecided, since the lowest states are too close to rank with confidence. DFT often gives a metal weak moments that the real one lacks, so this one's may not be real."]}, "run_times": {"this_property": ["r²SCAN single point with electric field gradients (22 atoms, 392 k-points, spin-polarised): 99 s on 16 vCPUs (Intel Xeon).", "r²SCAN single point with electric field gradients on a coarser k-mesh as a check (22 atoms, 245 k-points, spin-polarised): 72 s on 16 vCPUs (Intel Xeon).", "r²SCAN single point (22 atoms, 192 k-points, spin-polarised): 1.8 min on 16 vCPUs (Intel Xeon).", "Together these used 75 vCPU-minutes."]}}